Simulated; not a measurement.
{"formula": "TiNb2Te4Se2", "space_group": "R3m", "property": "magnetic moments under pressure", "method": {"name": "r²SCAN+rVV10, from cells of slightly less and more volume with the shape and atoms relaxed, at 0 K", "program": "dft", "known_error": "In our tests of r²SCAN on three strongly magnetic metals, the net moment's fall with pressure was within 12% of the measured one in two of them, but three times too small in YFe₂, and in 29 crystals whose d ln m/d ln V was 1 or more, another meta-GGA found no magnetic order in half, and typically differed by a factor of two in the rest."}, "notes": ["Its molecules, chains or layers are only weakly bound to one another, so the modulus, and any slope per GPa, is rough.", "The values leave out spin–orbit coupling.", "The remaining notes are on the crystal's structure and ground state.", "r²SCAN+rVV10 can give a metal moments that are too large, or that the real one lacks, and can choose the wrong order."], "caution": "The crystal's structure or ground state is in some doubt; see the notes after the results.", "structure": {"cell": {"a": 3.63, "c": 60.897}, "sites": [["Ti", "3a", 0, 0, 0], ["Nb", "3a", 0, 0, 0.2251], ["Nb", "3a", 0, 0, 0.4422], ["Te", "3a", 0, 0, 0.0785], ["Te", "3a", 0, 0, 0.1393], ["Te", "3a", 0, 0, 0.5281], ["Te", "3a", 0, 0, 0.5889], ["Se", "3a", 0, 0, 0.3077], ["Se", "3a", 0, 0, 0.359]], "relaxed_in": "r²SCAN+rVV10", "starting_structure": "a calculated one from the Alexandria database"}, "values": {"log_moment_slope_with_log_volume": 1.12, "hydrostatic_bulk_modulus_GPa": 31.7}, "ground_state": {"method": "r²SCAN+rVV10", "program": "dft", "energy_above_hull_meV_per_atom": 78, "magnetic_order": "ferromagnetic", "kind_of_order_is_decided_in_this_method": false}, "notes_on_the_results": {"notes": ["With 2% less and more volume (steps of 0.02 in ln V), and the shape and atoms relaxed, in the same magnetic order, the pressure changes by +0.72 and −0.55 GPa, which is a bulk modulus of 31.7 GPa. Each 1% of volume changes a by 0.17% and c by 0.66%.", "The integral of the spin density's size, which is 0.24 μB per atom, changes by −2.38% when squeezed and by +2.08% when stretched, so d ln m/d ln V is 1.12. The net moment changes by −0.053 and +0.053 μB per formula unit.", "The remaining notes are on the crystal's structure and ground state.", "The crystal's relaxation began in space group P3m1 with 9 atoms in the primitive cell, and didn't keep that symmetry.", "The magnetic order is undecided, since the lowest states are too close to rank with confidence."]}, "run_times": {"this_property": ["r²SCAN+rVV10 relaxation in a fixed cell, 9 runs (36 atoms, 160 k-points, spin-polarised): from 8.9 min (1 step) to 30 min (5 steps) on 16 vCPUs (Intel Xeon), summing to 2.1 h."]}}